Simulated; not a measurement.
{"formula": "NdBi2O4I", "space_group": "P4/mmm", "property": "refractive index and optical absorption", "method": {"name": "r²SCAN by independent particles, moved to HSE06's gap, without excitons, local fields, phonons or spin–orbit coupling", "program": "Our DFT code (and our DFT code for the ground state's spin–orbit coupling)"}, "notes": ["If p, d or f levels of Bi and I form a band edge, spin–orbit coupling mixes them, which can shrink the spread between polarisations. The 4f electrons of Nd are held in the core, so every transition from or to them is missing, and the real crystal can absorb light below these onsets.", "The onsets share the error of HSE06's gap. In our tests on 56 compounds of Tl, Pb or Bi, HSE06 without spin–orbit coupling missed the measured gap by 0.5 eV on average, and was usually too wide.", "The remaining notes are on the crystal's structure and ground state.", "Nd is calculated as trivalent, with its 4f electrons held in the core, so their moment and levels are left out. Its PAW file is pslibrary's, regenerated with an added f projector that was set by agreement with VASP.", "The gap in r²SCAN is typically 20 to 30% too narrow, by our tests.", "With spin–orbit coupling a gap in r²SCAN is usually too narrow, so it needn't be nearer the real one than the gap without."], "structure": {"cell": {"a": 3.978, "c": 9.744}, "sites": [["Nd", "1a", 0, 0, 0], ["Bi", "2h", 0.5, 0.5, 0.2587], ["O", "4i", 0, 0.5, 0.1499], ["I", "1b", 0, 0, 0.5]], "relaxed_in": "r²SCAN", "starting_structure": "a measured one from the Crystallography Open Database"}, "values": {"refractive_index_at_long_wavelengths": 2.43, "electronic_permittivity": 5.89, "refractive_index_at_589_nm": 2.59, "refractive_index_at_589_nm_by_polarisation": {"across c": 2.65, "along c": 2.47}, "birefringence_at_long_wavelengths": 0.135, "birefringence_at_589_nm": 0.185, "abbe_number": null, "onset_of_direct_absorption_at_1_per_μm_eV": 2.53, "onset_above_band_gap_eV": 0.48, "onset_of_direct_absorption_at_10_per_μm_eV": 3.43, "direct_absorption_at_589_nm_per_μm": 0, "efficiency_of_an_ideal_solar_cell_0.5_μm_thick_by_direct_absorption_percent": 9.0}, "ground_state": {"method": "r²SCAN", "program": "Our DFT code, and our DFT code for spin–orbit coupling", "energy_above_hull_meV_per_atom": 0, "magnetic_order_without_4f_moments": "none"}, "notes_on_the_results": {"notes": ["Every transition is moved up by 0.44 eV, which makes the least direct gap 2.50 eV, as in HSE06. The band gap in HSE06 is 2.04 eV, and without phonons nothing is absorbed between the two.", "The transition across r²SCAN's least direct gap, at Γ, is allowed: its Kane energy 2|p|²/m is 4.48 eV, as a mean over polarisations (6.7 across c and 0.00 along c). That is summed over the 2 transitions within about 0.03 eV of the lowest.", "Some polarisation reaches 1 per μm at 2.51 eV, and at 2.95 eV all of them do, a spread of 0.44 eV. By axis, it is first reached at 2.51 eV across c and 2.95 eV along c.", "Up to 10 eV, the mean ε₂, smoothed, has peaks of 11 at 6.0 eV and 5.2 at 7.9 eV.", "The mean index rises by 0.2127 from 656 to 486 nm, for an Abbe number of 7.5, which doesn't count, since the crystal absorbs at or near those wavelengths.", "The mean indices, the absorption, its onsets and the efficiency are from n and k averaged over the three principal polarisations, whose permittivities are the eigenvalues of the complex tensor. The electronic permittivity is the mean of those eigenvalues in the static limit, and so needn't be the mean index squared.", "Sunlight (AM1.5G) offers 13.6 mA/cm² above the band gap of 2.04 eV, of which a film 500 nm thick on a mirror, with no reflection at its front, absorbs 5.7 by direct transitions. With only the radiative loss of a perfect absorber with that gap, a film's efficiency would be 9.0%. With so indirect a gap a real film also absorbs with a phonon's help, as silicon does, and could be far more efficient.", "Spin–orbit coupling, which is left out, narrows the least direct gap by an estimated 0.64 eV, and may move the onsets by as much. The absorption at 589 nm could then be much stronger. A solar cell's efficiency could be far from this one. That estimate is from r²SCAN's gaps with and without the coupling, in our DFT code.", "The remaining notes are on the crystal's structure and ground state.", "The earlier builds can't add it with PAW files that hold 4f electrons in the core. The two runs' gaps are 1.24 eV with the coupling and 1.64 eV without it, and the gap that is given adds that change to the ground state's own."], "on_the_method": {"known_error": "We have no test with 4f electrons held in the core, and in our tests on 54 other crystals with direct gaps over 1.2 eV, it missed the refractive index measured below the gap by 3% on average."}}, "run_times": {"this_property": ["Our DFT code, HSE06 single point with band energies (8 atoms, 64 k-points, bands at 1 k-point): 29 s on 16 vCPUs (AMD EPYC).", "Our DFT code, r²SCAN single point with independent-particle optics, 2 runs (8 atoms, 100 k-points): 9 s (1 k-point for the optics, 19 empty bands) and 79 s (36 empty bands) on 4 vCPUs (AMD EPYC).", "Together these used 14 vCPU-minutes."]}}